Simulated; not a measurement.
{"formula": "Ti2AlC", "space_group": "P6_3/mmc", "property": "sound speeds, the Debye temperature, and rough estimates of the thermal conductivity", "method": {"name": "Christoffel's equation for sound, starting from the crystal as relaxed in r²SCAN+D4", "program": "dft", "run_in": "r²SCAN+D4", "by_quantity": ["Debye temperature, longitudinal speed of sound, transverse speed of sound: r²SCAN+D4, from the elastic constants"], "in_general": "The elastic constants, from strained cells in the ground state's own method, give the speeds and the Debye temperature. Cahill's model gives the conductivity of a glass, and Slack's formula a rough one for the crystal, with no scattering calculated and the anharmonicity guessed from Poisson's ratio. In our test on 51 measured crystals, with r²SCAN's elastic constants, Slack's was typically off by a factor of 2.6, either way. The ground state's own program gives the stresses. Our own scripts fit the elastic constants to them, and apply the published formulas."}, "structure": {"cell": {"a": 3.048, "c": 13.68}, "sites": [["Ti", "4f", "1/3", "2/3", 0.5836], ["Al", "2c", "1/3", "2/3", 0.25], ["C", "2a", 0, 0, 0]], "relaxed_in": "r²SCAN+D4", "starting_structure": "a calculated one from the Materials Project"}, "values": {"longitudinal_sound_speed_of_a_polycrystal_in_km/s": 8.83, "shear_sound_speed_of_a_polycrystal_in_km/s": 5.56, "Debye_mean_of_the_sound_speeds_in_km/s": 6.11, "highest_sound_speed_in_any_direction_in_km/s": 9.01, "lowest_sound_speed_in_any_direction_in_km/s": 5.46, "acoustic_impedance_of_a_polycrystal_in_MRayl": 35.9, "Debye_temperature_from_the_elastic_constants_in_K": 760, "least_lattice_thermal_conductivity_at_300_K_by_Cahill's_model_in_W/(m_K)": 1.41, "lattice_thermal_conductivity_at_300_K_by_Slack's_formula_in_W/(m_K)": null}, "notes_on_the_results": {"notes": ["Sound, from the elastic constants by the DFT code's r²SCAN+D4: in a polycrystal 8.83 km/s lengthwise and 5.56 in shear, from a bulk modulus of 149 GPa, a shear modulus of 125 GPa and a density of 4.06 g/cm³. Its acoustic impedance is 35.9 MRayl.", "The three waves' speeds in km/s are 9.01, 5.69 and 5.46 along a; 8.56, 5.46 and 5.46 along c. Over all directions they range from 5.46 to 9.01.", "Debye temperature: 760 K, from a mean speed of 6.11 km/s, which is over the single crystal's directions and weights the slowest waves most.", "Cahill's model gives 1.41 W/(m K) at 300 K for the conductivity that its lattice would have as a glass, which is roughly the least that it could have.", "In r²SCAN+D4 it is a metal, whose electrons carry and scatter heat, so Slack's estimate is left out.", "A scan of these strained cells with the program dftd4 found no sharp step in D4."]}, "run_times": {"this_calculation": ["r²SCAN+D4 relaxation in a fixed cell for the elastic constants, 5 runs (8 atoms, 2,420 k-points): from 10 s (3 steps) to 65 s (4 steps) on 16 vCPUs, summing to 2.6 min.", "dftd4, D4 dispersion coefficients under strain (8 atoms): 1 s on 4 vCPUs (AMD EPYC).", "Together these used 42 vCPU-minutes."]}}